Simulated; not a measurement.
{"formula": "LiSr2LaTe4", "space_group": "P2/m", "property": "effective masses", "method": {"name": "r²SCAN+rVV10 without spin–orbit coupling or phonons, as the bare bands' conductivity masses, averaged over each edge's carriers at 300 K", "program": "The DFT code and BoltzTraP2 26.3.1", "known_error": "In our tests against HSE06 with spin–orbit coupling, r²SCAN's mean masses were 8% off for the electrons of 12 semiconductors and 13% off for the holes of nine, which were mostly too light."}, "notes": ["A carrier's mass is the harmonic mean over directions.", "The distance to the next band is the least at one k-point, among the states within 0.1 eV of the edge.", "Spin–orbit coupling on its heavy atoms can change the masses markedly.", "The remaining notes are on the crystal's structure and ground state.", "The gap in r²SCAN+rVV10 is typically 20 to 30% too narrow, by our tests.", "With spin–orbit coupling a gap in r²SCAN+rVV10 is usually too narrow, so it needn't be nearer the real one than the gap without."], "structure": {"cell": {"a": 7.91, "b": 4.638, "c": 7.97, "beta": 109.07}, "sites": [["Li", "1a", 0, 0, 0], ["Sr", "1f", 0, 0.5, 0.5], ["Sr", "1g", 0.5, 0, 0.5], ["La", "1e", 0.5, 0.5, 0], ["Te", "2m", 0.2485, 0, 0.7626], ["Te", "2n", 0.2445, 0.5, 0.2368]], "relaxed_in": "r²SCAN+rVV10", "starting_structure": "a calculated one from the Alexandria database"}, "values": {"electron_mass_mₑ": 0.44, "electron_masses_by_direction_mₑ": {"along b": 0.3, "along [101]": 0.31, "along [10−1]": 3.8}, "electron_density_of_states_mass_mₑ": 0.67, "effective_density_of_conduction_states_at_300_K_per_cm3": 1.4e+19, "conduction_bottom_at": "Γ", "distance_to_the_next_conduction_band_eV": 1.28, "hole_mass_mₑ": 0.89, "hole_masses_by_direction_mₑ": {"at 15° from [101]": 0.54, "at 15° from [10−1]": 1.1, "along b": 1.5}, "hole_density_of_states_mass_mₑ": 1.2, "effective_density_of_valence_states_at_300_K_per_cm3": 3.5e+19, "valence_top_at": "Γ", "distance_to_the_next_valence_band_eV": 0.01}, "ground_state": {"method": "r²SCAN+rVV10", "program": "dft", "energy_above_hull_meV_per_atom": 47, "magnetic_order": "none"}, "run_times": {"this_property": ["r²SCAN+rVV10 single point with band energies, 5 runs (8 atoms, 32 k-points): from 9 s (bands at 64 k-points) to 19 s (bands at 320 k-points) on 16 vCPUs (Intel Xeon), summing to 66 s.", "r²SCAN+rVV10 single point with band energies (8 atoms, 32 k-points, bands at 24 k-points): 8 s on 4 vCPUs (Intel Xeon).", "BoltzTraP2, band interpolation and Boltzmann transport (8 atoms, 5 bands, 602 irreducible k-points): 24 s on 4 vCPUs (Intel Xeon).", "Together these used 20 vCPU-minutes."]}}